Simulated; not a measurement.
{"film": "amorphous In–Ga–Zn oxide (In:Ga:Zn = 5:1:3)", "defect": "two H in an oxygen vacancy", "series": "Pairs of H in oxygen vacancies in amorphous In–Ga–Zn oxide (In:Ga:Zn = 5:1:3), from site to site", "method": "Plane-wave PAW DFT in our DFT code, at the one k-point (¼, ¼, ¼) and at the film's own fixed lattice. r²SCAN found the structures, with the middle of a smooth cutoff at 330 eV in the searches and then at 540 eV. HSE06, DD-PBE0 and HISS are single points at those structures, at 510 eV. DD-PBE0 has 1/ε∞ = 0.255 of exact exchange, by the film's calculated ε∞, and HISS is a double range-separated hybrid. An even number of electrons was relaxed without spin, and then tested for a lower magnetic state in r²SCAN, but in the hybrids only at saddles with a narrow gap. \"HSE06, relaxed\" is no single point, but has each structure converged again in HSE06. At each charge DFT relaxed starting structures about the site, and for a full shell that stayed there a learned potential proposed more. The lowest form at the site was taken, which needn't be the lowest in the cell. Where hops were searched, it then settled, step by step, into any lower minimum that it reaches with its electrons kept, either over less than 0.2 eV or, if that minimum is no hop away, by a way no higher than its lowest hop. Values are for the settled form unless they say otherwise. At charge 0 only forms with both H on metals were searched, and others may lie lower. At +2, which was searched less widely, the pair is H₂, or one H on metal with a hydroxyl near it. A formation energy has the Fermi level at the conduction edge, counts O from ½O₂ and H from ½H₂ at rest, and has Kumagai and Oba's correction for a charge's images. A level (q/q′) is the Fermi level at which those charges tie. Levels are counted from the same method's conduction edge in the perfect cell, with its atoms at rest, so a negative one is in the gap and a positive one in the band. That edge is at Γ, from a 2×2×2 mesh. Electrons that spread over more than a quarter of the atoms are the band's, and give no value. Atoms' shares and charges, lengths and harmonic wavenumbers are r²SCAN's. A free energy adds the ideal gas and three modes for each atom that comes or goes, and no other change in the film's vibrations or edges. To see whether the glass itself had relaxed, each full shell's form was undone, with any missing O put back in the best of up to 25 holes. A form one hop away wasn't, and may include such a gain. It's the end of one of the lowest few hops, and others may end lower. In, Ga and Zn count as bonded to O within 2.65, 2.35 and 2.5 Å, and to H within 2.45, 2.2 and 2.25. A bond to O is broken or made if it passes that by 0.15 Å on both sides. Coordinates are in Å from the O, the vacant site, the H or the middle of two H.", "film's_making": "The film is modelled by 6 cubic, periodic and stoichiometric cells of 168 atoms, with no surface and no hydrogen of their own. A learned potential cooled each from a melt, at 10 K/ps from 1,900 to 700 K, at no pressure. 2 more of this film's cells were dropped for beginning to crystallise. r²SCAN relaxed the cells to zero pressure, though a cube keeps a shear stress of about 1 GPa, and aged them: it put a vacancy (neutral, and +2) or a proton at each O, or a hydride beside each metal atom, relaxed, undid that and relaxed again, and kept any form that was over 0.04 eV lower with no O–O or metal–metal bond. A wider search can still find lower ones. A sputtered or ALD film isn't made so, and its structure may differ.", "known_errors": "At 34 sites r²SCAN's search was repeated with twice the effort and another seed. Of their 60 forms, 49 kept their energy within 0.05 eV. Seven came out lower, by up to 0.4 eV (about 30% of r²SCAN's gap), and four higher, by up to 0.75. Forms in five compositions were relaxed again in cells eight times as large, in r²SCAN at the lower cutoff and with no new search. Some bare vacancies then gave their electrons to the band, and fell by 0.4 to 1.5 eV (30% of r²SCAN's gap or more), so the small cell can hold forms that a film wouldn't. They were all three neutral ones whose filled level lay within 0.3 eV of the conduction edge, three of 13 from there to 0.7, and seven of nine at +1 within 0.6, but none of 13 deeper forms. With electrons kept at the defect, 39 levels moved by 0.05 eV (root mean square; 4% of that gap), and 81 formation energies by 0.06, but 20 others, in which more than five atoms move over 0.5 Å, by 0.18 (15%). At the same structures, 16 r²SCAN levels differed in VASP by 0.04 eV, and 40 formation energies by 0.07 (root mean squares; 3 and 5% of the gap). From each method's conduction edge, 29 levels lay on average 0.57 eV higher in r²SCAN than in the RPA with G₀W₀'s edge, and 0.40 higher in HSE06 (19 and 14% of G₀W₀'s gap). DD-PBE0's and HISS's differed from the RPA's by 2 and 5% of it (root mean squares), though their gaps are 17% wider.", "lab_check": "We found no measured thermodynamic level or formation energy of this defect in an amorphous film, so those and their trends with composition are unchecked. HSE06's gap of amorphous InGaZnO₄ is 21% under measured ones, and DD-PBE0's and HISS's are 8 to 9% over.", "cell": {"atoms": "In40 Ga8 Zn24 O96", "side_Å": 12.89, "film's_density_g/cm³": 6.31}, "site": "cell 6, site 143 (In2Zn2), an O that was chosen at random, apart from its cell's others", "that_O_in_the_perfect_film": {"its_metals_(and_how_many_O_each_has)": "Zn at 1.99 Å (4 O), In at 2.08 Å (5 O), Zn at 2.12 Å (5 O), In at 2.19 Å (5 O)", "Bader_charge_e": -1.27, "electron's_potential_energy_over_the_mean_at_O_eV": -0.25, "atoms_within_3.5_Å_xyz": "O 0.00 0.00 0.00; Zn -0.17 -0.33 -1.96; In -0.02 1.76 1.10; Zn -2.06 -0.51 0.13; In 0.69 -1.65 1.28; O -1.44 -1.59 1.68; O -1.59 -1.75 -1.71; O -2.68 1.38 0.18; O 2.95 -0.79 -0.59; O 0.80 -3.05 -0.29; O -0.70 1.32 -2.81; O -1.17 1.11 2.80; O 1.25 -1.63 -2.58; O 1.51 1.67 2.51; O 0.71 3.31 -0.30"}, "cell's_gap_eV": {"r²SCAN": 1.07, "HSE06": 2.14, "DD-PBE0": 2.88, "HISS": 3.07, "HSE06, relaxed": 2.16}, "calculated_static_permittivity_in_the_correction": 14.3, "charges": [{"charge": "+2", "starting_structures": "31, of which 2 went to another place or bonding", "hydrogen_is": "one H on metal and a hydroxyl", "hydrogen": [{"nearest_O_Å": 2.821, "its_metals": "In at 1.86 Å (5 O), Zn at 1.97 Å (3 O)", "other_H_Å": 3.086, "Bader_charge_e": -0.44}, {"nearest_O_Å": 1.023, "next_O_Å": 1.54, "between_those_O_Å": 2.56, "nearest_O's_metals": "In at 2.24 Å (5 O), In at 2.25 Å (6 O), In at 2.26 Å (5 O)", "other_H_Å": 3.086, "Bader_charge_e": 0.62}], "from_the_chosen_site_Å": 1.47, "film's_change": {"furthest_move": "O by 0.61 Å", "move_over_0.5_Å": "1 O", "bonds_broken": "2 In–O", "bonds_made": "3 In–O"}, "atoms_within_3.5_Å_xyz": "H -0.88 -0.17 -1.26; H 0.88 0.17 1.26; In -1.24 1.21 -0.06; O 0.53 1.13 1.34; O 1.35 -1.30 1.20; In -0.32 -2.39 0.68; O -2.08 0.61 1.77; O 2.01 -1.20 -1.54; O -0.27 2.82 -1.29; O -2.39 -1.96 0.57; In 3.22 -0.56 0.06; Zn -1.20 -0.78 -3.10; Zn -3.11 -1.11 -1.01; In -0.53 0.89 3.31", "H's_wavenumbers_cm⁻¹": [2580, 1316, 1236, 1156, 667, 615], "formation_energy_eV": {"r²SCAN": 1.76, "HSE06": 1.94, "DD-PBE0": 2.58, "HISS": 2.96, "HSE06, relaxed": 2.0}, "of_which_the_images'_correction_in_r²SCAN_eV": 0.34, "to_add_for_a_free_energy_eV": {"for its O, against 0.2 bar of O₂": {"100 °C": -0.39}, "for its H, against 0.05 bar of H₂": {"100 °C": 0.7}, "note": "Those two gases can't be in equilibrium together. In H₂, water sets a far lower potential for O, which wasn't calculated."}}, {"charge": "+1", "starting_structures": "2, of which 2 gave electrons to the conduction band", "no_form": "r²SCAN found none here, and the hybrids weren't tried."}, {"charge": "0", "starting_structures": "39", "hydrogen_is": "two H on metals", "hydrogen": [{"nearest_O_Å": 2.702, "its_metals": "In at 1.84 Å (4 O), In at 1.94 Å (5 O)", "other_H_Å": 2.288, "Bader_charge_e": -0.41}, {"nearest_O_Å": 2.514, "its_metals": "Zn at 1.66 Å (3 O), Zn at 1.73 Å (3 O)", "other_H_Å": 2.288, "Bader_charge_e": -0.46}], "from_the_chosen_site_Å": 0.31, "film's_change": {"furthest_move": "Zn by 1.15 Å", "move_over_0.5_Å": "1 Zn and 1 O", "bonds_broken": "2 Zn–O", "bonds_made": "1 Zn–O"}, "atoms_within_3.5_Å_xyz": "H 0.89 -0.20 0.69; H -0.89 0.20 -0.69; In 0.30 1.49 1.13; Zn -2.06 -0.43 0.29; Zn -1.06 -0.42 -2.30; O -1.27 -1.65 1.60; In 0.90 -1.97 1.50; O -0.95 0.92 2.78; O 0.91 3.02 -0.31; O -2.84 1.37 0.37; O -0.32 1.16 -3.01; O 3.14 -0.99 -0.56; O 0.97 -3.22 -0.23; O -1.44 -2.25 -2.12; Zn -0.19 2.80 -2.01; O 1.76 1.53 2.58", "H's_wavenumbers_cm⁻¹": [1504, 1482, 1083, 760, 742, 589], "formation_energy_eV": {"r²SCAN": 3.97, "HSE06": 3.75, "DD-PBE0": 3.75, "HISS": 3.83, "HSE06, relaxed": 3.76}, "to_add_for_a_free_energy_eV": {"for its O, against 0.2 bar of O₂": {"100 °C": -0.39}, "for its H, against 0.05 bar of H₂": {"100 °C": 0.61}, "note": "Those two gases can't be in equilibrium together. In H₂, water sets a far lower potential for O, which wasn't calculated."}}], "level_(+2/0)_from_the_conduction_edge_eV": {"r²SCAN": 1.11, "HSE06": 0.91, "DD-PBE0": 0.58, "HISS": 0.43, "HSE06, relaxed": 0.88}, "stable_charge_at_the_conduction_edge,_before_any_hop": {"r²SCAN": "+2", "HSE06": "+2", "DD-PBE0": "+2", "HISS": "+2", "HSE06, relaxed": "+2"}, "those_methods_agree_on_it": true, "note_on_the_runs": "A run of rough relaxations has up to four, with the time of all and the steps of the longest.", "run_times": ["rough r²SCAN relaxations of a search, in our DFT code, 23 runs (168 to 169 atoms): 57 to 741 s each on 8 vCPUs (AMD EPYC).", "relaxations with a learned potential, and not DFT, 2 runs (169 atoms): 8 s each on one shared H100.", "r²SCAN relaxation and single point, in our DFT code, 4 runs (168 to 169 atoms): 269 to 324 s each on 8 vCPUs (AMD EPYC).", "single points in HSE06, DD-PBE0, HISS, with the search for lower states, in our DFT code, 3 runs (168 to 169 atoms): 49 to 61 s each on one H200.", "HSE06 relaxation and single point, in our DFT code, 3 runs (168 to 169 atoms): 23 to 39 s each on one H200.", "r²SCAN force constants by finite differences, in our DFT code, 3 runs (168 to 169 atoms): 292 to 622 s each on 8 vCPUs (AMD EPYC).", "the molecule O₂ in each method, in our DFT code (2 atoms): 43 s on one H200.", "the molecule H₂ in each method, in our DFT code (2 atoms): 44 s on one H200.", "single points in r²SCAN, HSE06, DD-PBE0, HISS, with the search for lower states, in our DFT code (168 atoms): 125 s on one H200.", "single points in HSE06, with the search for lower states, in our DFT code (168 atoms): 42 s on one H200."]}